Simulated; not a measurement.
{"subject": "A step of wet etching: the Si–Ge bond of Si(OH)₂F–GeH₃, attacked in water by peracetic acid, as an oxidant, with 3 further water molecules", "context": "The cluster is a free molecule that stands for one site of SiGe, with no lattice to hold it. The etchant is met in mixtures of HF, H₂O₂ and acetic acid. Clusters and etchants are crossed systematically, so this needn't be a workable etch, and one step's rate isn't a film's etch rate.", "cluster_smiles": "O[Si:1](O)(F)[GeH3:2]", "etchant_smiles": "[OH:3][O:4]C(C)=O", "numbered_atoms": "1 is the centre, 2 leaves it, and 3 or an atom like it attacks, and parts from 4. Protons on N, O, S and halogens are free to move, so the names are of the starting forms.", "total_charge": 0, "method": {"search": "A learned potential (OrbMol-v2), with a correction for the solvent that we fitted to DFT, searched at random for the complexes, intermediates and saddles, with protons passing directly or by way of the other molecules. It kept only paths on which the named etchant breaks the named bond, though a water may bind the centre too, and which leave the cluster's other bonds whole. So an attack by another of the molecules, on another bond or on a capping group may be faster. Most of that search ran on a quicker network that we taught to copy the potential, which then refined the lowest. All structures are closed shells, so no path by way of radicals, or of the solid's own electrons and holes, was searched.", "structures_and_vibrations": "B3LYP-D4 in PySCF, in a C-PCM continuum of water with SMD's radii (but at least 2 Å for metals), then converged the lowest candidates, followed each saddle downhill to both its ends by relaxations in short steps, and gave the vibrations, by differences of its forces. Its basis is def2-SVP on H to F, and def2-TZVP on heavier atoms without the main groups' f functions, with diffuse functions on N, chalcogens and halogens. Every structure, vibration and energy here is from DFT or beyond. ", "energies": "Final energies are single points by PySCF, in the def2-TZVPD basis with density fitting, in SMD's continuum of water at 25 °C, with SMD18's radii for Br and I and at least 2 Å for each metal. Elements past Kr have def2's scalar-relativistic core potentials, and there is no other relativity, no spin–orbit coupling and no counterpoise correction. The second continuum is C-PCM, with 1.2 times the van der Waals radii (1.32 Å for H, and at least 2.4 Å for metals) and no surface tensions. The values in a vacuum are on the same structures. There most ions with two or more negative charges don't bind their last electrons, which only the basis holds in. CCSD(T) is a composite estimate of its basis limit in a vacuum, with ωB97M-V's solvation energy added: Hartree–Fock in quadruple zeta, MP2's correlation extrapolated from triple and quadruple zeta (both by PySCF), and Psi4's DLPNO-CCSD(T) less its local MP2 in triple zeta, with its normal cut-offs, but for a tight one on pairs and looser ones on triples. The bases are jun-cc-pV(n+d)Z for H, B to F and Al to Cl, cc-pwCVnZ for the d block, and aug-cc-pwCVnZ less its highest diffuse shell for the heavier p block, with core potentials from Cu on. The d block's outer cores and the heavier p block's d shells are correlated, and other cores are frozen. On 14 small reactions of ours, the local approximation was 0.014 eV (0.6% of their mean size) from canonical CCSD(T) on average, and at most 0.04 eV (3%), and bound every complex a little too weakly.", "charges_and_bond_orders": "Charges, Wiberg's bond orders (both in intrinsic atomic orbitals) and frontier levels are ωB97M-V's in SMD. Atoms are numbered by their lines in that point's own structure, and angles are in degrees.", "free_energies": "A free energy adds to each method's energy the zero-point and thermal terms of a rigid rotor and harmonic oscillator, with Grimme's free-rotor entropy for soft modes, at 1 mol/L. Each state is the lowest arrangement that was found for it, with no symmetry number or entropy of conformers, so values are for one bond. Changes of conformer and of hydrogen bonds, the moves of protons away from an intermediate's centre or within the reactants' and products' complexes, and a metal's uptake of water are all taken to be fast.", "barriers_and_rates": "The barrier is the largest rise in free energy along the path, from the separate reactants, their complex, or any intermediate that is reached before that rise's top. B3LYP-D4, with estimated thermal terms, judges which minima off the path are so reached. But where such a minimum seemed deep enough to raise the barrier, and its way in lay within about 30 kJ/mol of that top, ωB97M-V at 25 °C settles it for all methods. Every method's barrier is along the path that is lowest by ωB97M-V, which needn't be its own lowest. Rates are Eyring's, with no tunnelling or recrossing. The continuum is that of pure water at 25 °C at every temperature, which is a rough stand-in for a hot or concentrated bath, and its own entropy is counted in the energy. Bringing molecules together costs a gas's entropy here, so a barrier from the separate reactants probably grows too fast with temperature, by roughly 15 kJ/mol in 100 K, and these rates give no reliable activation energy."}, "known_errors": "These calculations missed their check against measurements, in every method. On 31 measured rates of molecules in water, ωB97M-V's barriers are 13 kJ/mol (17%) off on average, which is over a hundredfold in rate. It orders 49 of 53 clearly different pairs of molecules' rates rightly, but its differences are about as far off as the measured ones are large. Against 19 etch rates of Si, Ge and their compounds, each taken as one site's barrier, it's 27 kJ/mol (30%) off, and orders only 16 of 21 clear pairs rightly, so it doesn't predict selectivities. Its 22 activation energies are 30 kJ/mol (51%) too low on average. No molecule tested an oxidation, fluoride's attack on Si, or any bond of Si or Ge but Si–O, and nothing tested HfO₂, ZrO₂, a low-k film or any III–V compound but AlN. For bonds of Ge, ωB97M-V rightly makes SiGe slower than Si in TMAH, but with a barrier 40 kJ/mol (46%) too high. That of Ge in H₂O₂ is 57 (83%) too high, which wrongly makes it slower than Si there, though it really etches far faster. In our oxidations by peroxides, ωB97M-V is on average 14 kJ/mol (about 12% of the barrier) above CCSD(T) at 100 highest saddles whose O–O is over 1.7 Å, by up to 49, but on average level with it at 292 shorter ones. So a barrier with a long O–O is probably too high, and its choice between two mechanisms with unlike O–O lengths is unreliable. The products' complex is the lowest oxidised form that was found, which may lie further steps beyond the last saddle. In our own tests, three new searches in place of the one, with an earlier and less thorough way of following them up, moved 102 barriers by 4 kJ/mol (6%) on average, 13 of them by over 10, and by at most 26. Converging and vibrating the structures again in a triple-zeta basis on every atom moved 21 smaller cases' barriers by 1.2 kJ/mol (1.4%) on average, and by at most 4. The forces leave out the grid's response. Adding it, on a finer grid, moved 34 structures' free energies by 0.3 kJ/mol on average (0.4% of a typical barrier), and by at most 3.", "separate_reactants": {"about": "The zero of every level is the cluster alone at 1 mol/L, and the etchant together with its waters at 1 mol/L, each in the continuum.", "cluster": {"centre": "Si2", "centre's_charge": 1.64, "centre's_neighbours": [{"atoms": "Si2–Ge5", "group": "GeH₃, which leaves", "length_ang": 2.38, "bond_order": 0.9, "charge": 0.14}, {"atoms": "Si2–O1", "group": "OH", "length_ang": 1.636, "bond_order": 0.77, "charge": -0.91, "hydrogen_bonds_accepted": 0, "angle_from_the_leaving_atom": 115}, {"atoms": "Si2–O3", "group": "OH", "length_ang": 1.636, "bond_order": 0.77, "charge": -0.91, "hydrogen_bonds_accepted": 0, "angle_from_the_leaving_atom": 115}, {"atoms": "Si2–F4", "group": "F", "length_ang": 1.628, "bond_order": 0.6, "charge": -0.59, "hydrogen_bonds_accepted": 0, "angle_from_the_leaving_atom": 108}], "highest_filled_eV": -10.165, "lowest_empty_eV": 0.762}, "etchant_with_its_waters": {"molecules": "C₂H₄O₃ + 3 H₂O", "highest_filled_eV": -11.032}}, "mechanism": "oxidation in several steps", "lowest_path_found": [{"point": "the reactants' complex", "molecules": "GeSiH₅O₂F + C₂H₄O₃ + 3 H₂O", "free_energy_at_25_C_kJ_per_mol": {"ωB97M-V": 17.7, "PBE0-D3(BJ)": 17.3, "r²SCAN-D4": 14.6, "LC-ωPBE-D3(BJ)": 20.3, "ωB97M-V in C-PCM": 14.6}, "energy_without_thermal_terms_by_ωB97M-V_kJ_per_mol": -43.6, "centre": "Si2", "centre's_charge": 1.6, "centre's_neighbours": [{"atoms": "Si2–Ge5", "group": "GeH₃, which leaves", "length_ang": 2.379, "bond_order": 0.91, "charge": 0.16}, {"atoms": "Si2–O1", "group": "OH", "length_ang": 1.642, "bond_order": 0.75, "charge": -0.9, "hydrogen_bonds_accepted": 1, "angle_from_the_leaving_atom": 115}, {"atoms": "Si2–O3", "group": "OH", "length_ang": 1.628, "bond_order": 0.8, "charge": -0.93, "hydrogen_bonds_accepted": 0, "angle_from_the_leaving_atom": 111}, {"atoms": "Si2–F4", "group": "F", "length_ang": 1.631, "bond_order": 0.59, "charge": -0.6, "hydrogen_bonds_accepted": 0, "angle_from_the_leaving_atom": 108}]}, {"point": "saddle 1", "what": "Between the two ends of its descents, Si2–O6 forms and H19 moves from O6 to O13.", "unstable_mode_per_cm": "195i", "that_mode_mostly_changes": ["O6–H19", "Si2–O6", "O13–H19"], "free_energy_at_25_C_kJ_per_mol": {"ωB97M-V": 49.6, "PBE0-D3(BJ)": 48.4, "r²SCAN-D4": 40.3, "LC-ωPBE-D3(BJ)": 50.3, "ωB97M-V in C-PCM": 56.6}, "energy_without_thermal_terms_by_ωB97M-V_kJ_per_mol": -5.7, "centre": "Si2", "centre's_charge": 1.58, "centre's_neighbours": [{"atoms": "Si2–Ge5", "group": "GeH₃, which leaves", "length_ang": 2.385, "bond_order": 0.89, "charge": 0.14}, {"atoms": "Si2–O1", "group": "OH", "length_ang": 1.671, "bond_order": 0.7, "charge": -0.88, "hydrogen_bonds_accepted": 1, "angle_from_the_leaving_atom": 117}, {"atoms": "Si2–O3", "group": "OH", "length_ang": 1.646, "bond_order": 0.77, "charge": -0.92, "hydrogen_bonds_accepted": 0, "angle_from_the_leaving_atom": 121}, {"atoms": "Si2–F4", "group": "F", "length_ang": 1.667, "bond_order": 0.55, "charge": -0.63, "hydrogen_bonds_accepted": 0, "angle_from_the_leaving_atom": 99}, {"atoms": "Si2–O6", "group": "O(O)", "length_ang": 2.283, "bond_order": 0.21, "charge": -0.49, "hydrogen_bonds_accepted": 1, "angle_from_the_leaving_atom": 85}], "other_changing_bonds": [{"atoms": "O6–H19", "length_ang": 1.328, "bond_order": 0.32}, {"atoms": "O13–H19", "length_ang": 1.117, "bond_order": 0.52}], "other_imaginary_modes_counted_as_real_per_cm": ["10i"]}, {"point": "intermediate 1", "what": "an adduct", "molecules": "GeSiC₂H₈O₅F⁻ + H₃O⁺ + 2 H₂O", "free_energy_at_25_C_kJ_per_mol": {"ωB97M-V": 47.9, "PBE0-D3(BJ)": 47.1, "r²SCAN-D4": 31.5, "LC-ωPBE-D3(BJ)": 53.2, "ωB97M-V in C-PCM": 56.3}, "energy_without_thermal_terms_by_ωB97M-V_kJ_per_mol": -22.7, "centre": "Si2", "centre's_charge": 1.61, "centre's_neighbours": [{"atoms": "Si2–Ge5", "group": "GeH₃, which leaves", "length_ang": 2.413, "bond_order": 0.82, "charge": 0.11}, {"atoms": "Si2–O1", "group": "OH", "length_ang": 1.7, "bond_order": 0.65, "charge": -0.85, "hydrogen_bonds_accepted": 1, "angle_from_the_leaving_atom": 122}, {"atoms": "Si2–O3", "group": "OH", "length_ang": 1.672, "bond_order": 0.72, "charge": -0.91, "hydrogen_bonds_accepted": 0, "angle_from_the_leaving_atom": 124}, {"atoms": "Si2–F4", "group": "F", "length_ang": 1.709, "bond_order": 0.48, "charge": -0.65, "hydrogen_bonds_accepted": 0, "angle_from_the_leaving_atom": 89}, {"atoms": "Si2–O6", "group": "O(O)", "length_ang": 1.82, "bond_order": 0.48, "charge": -0.52, "hydrogen_bonds_accepted": 1, "angle_from_the_leaving_atom": 83}]}, {"point": "saddle 2", "what": "Between the two ends of its descents, Ge5–O6 forms, Si2–Ge5 breaks, O6–O7 breaks and H24 moves from O11 to O10.", "unstable_mode_per_cm": "446i", "that_mode_mostly_changes": ["O6–O7", "Ge5–O6"], "free_energy_at_25_C_kJ_per_mol": {"ωB97M-V": 68.2, "PBE0-D3(BJ)": 54.6, "r²SCAN-D4": 22.1, "LC-ωPBE-D3(BJ)": 85.8, "ωB97M-V in C-PCM": 71.7}, "energy_without_thermal_terms_by_ωB97M-V_kJ_per_mol": 1.9, "centre": "Si2", "centre's_charge": 1.67, "centre's_neighbours": [{"atoms": "Si2–Ge5", "group": "GeH₃, which leaves", "length_ang": 2.48, "bond_order": 0.67, "charge": 0.16}, {"atoms": "Si2–O1", "group": "OH", "length_ang": 1.682, "bond_order": 0.68, "charge": -0.88, "hydrogen_bonds_accepted": 1, "angle_from_the_leaving_atom": 122}, {"atoms": "Si2–O3", "group": "OH", "length_ang": 1.681, "bond_order": 0.69, "charge": -0.88, "hydrogen_bonds_accepted": 1, "angle_from_the_leaving_atom": 125}, {"atoms": "Si2–F4", "group": "F", "length_ang": 1.703, "bond_order": 0.5, "charge": -0.64, "hydrogen_bonds_accepted": 0, "angle_from_the_leaving_atom": 87}, {"atoms": "Si2–O6", "group": "O(O)", "length_ang": 1.722, "bond_order": 0.6, "charge": -0.55, "hydrogen_bonds_accepted": 0, "angle_from_the_leaving_atom": 74}], "other_changing_bonds": [{"atoms": "Ge5–O6", "length_ang": 2.602, "bond_order": 0.17}, {"atoms": "O6–O7", "length_ang": 1.621, "bond_order": 0.73}]}, {"point": "the products' complex", "molecules": "GeSiH₅O₃F + C₂H₄O₂ + 3 H₂O", "free_energy_at_25_C_kJ_per_mol": {"ωB97M-V": -461.4, "PBE0-D3(BJ)": -444.7, "r²SCAN-D4": -451.7, "LC-ωPBE-D3(BJ)": -455.5, "ωB97M-V in C-PCM": -455.8}, "energy_without_thermal_terms_by_ωB97M-V_kJ_per_mol": -529.5, "centre": "Si2", "centre's_charge": 1.98, "centre's_neighbours": [{"atoms": "Si2–Ge5", "group": "GeH₃(O), which leaves", "length_ang": 3.214, "bond_order": 0, "charge": 0.84}, {"atoms": "Si2–O1", "group": "OH", "length_ang": 1.627, "bond_order": 0.76, "charge": -0.93, "hydrogen_bonds_accepted": 1}, {"atoms": "Si2–O3", "group": "OH", "length_ang": 1.633, "bond_order": 0.74, "charge": -0.92, "hydrogen_bonds_accepted": 1}, {"atoms": "Si2–F4", "group": "F", "length_ang": 1.613, "bond_order": 0.62, "charge": -0.59, "hydrogen_bonds_accepted": 0}, {"atoms": "Si2–O6", "group": "O(Ge)", "length_ang": 1.6, "bond_order": 0.81, "charge": -0.99, "hydrogen_bonds_accepted": 0}], "imaginary_modes_counted_as_real_per_cm": ["17i"]}], "barrier": {"at_25_C_kJ_per_mol": {"ωB97M-V": 68.2, "PBE0-D3(BJ)": 54.6, "r²SCAN-D4": 40.3, "LC-ωPBE-D3(BJ)": 85.8, "ωB97M-V in C-PCM": 71.7}, "range_over_the_methods_kJ_per_mol": 45.5, "that_range_as_percent_of_ωB97M-V's_barrier": 67, "by_ωB97M-V_it_runs": "from the separate reactants to saddle 2", "its_parts_by_ωB97M-V_kJ_per_mol": {"energy_in_a_vacuum": -15.3, "the_continuum": 17.2, "zero_point_energy": 7.5, "thermal_enthalpy": -4.1, "minus_T_times_entropy": 62.9}, "the_same_rise_by_the_structures'_B3LYP-D4_kJ_per_mol": 47.7}, "rates": [{"celsius": 25, "barrier_by_ωB97M-V_kJ_per_mol": 68.2, "log10_of_the_rate_per_second_with_1_mol_per_L_of_etchant": {"ωB97M-V": 0.8, "PBE0-D3(BJ)": 3.2, "r²SCAN-D4": 5.7, "LC-ωPBE-D3(BJ)": -2.2, "ωB97M-V in C-PCM": 0.2}, "log10_of_the_dilute_rate_constant_from_the_separate_reactants_by_ωB97M-V_L_per_mol_s": 0.8}, {"celsius": 80, "barrier_by_ωB97M-V_kJ_per_mol": 79.9, "log10_of_the_rate_per_second_with_1_mol_per_L_of_etchant": {"ωB97M-V": 1.0, "PBE0-D3(BJ)": 3.1, "r²SCAN-D4": 5.3, "LC-ωPBE-D3(BJ)": -1.6, "ωB97M-V in C-PCM": 0.5}}], "net_reaction": {"about": "That bond's reaction with the neutral reagent, between separate molecules in the continuum with no explicit water, each at 1 mol/L but for water, which is pure. The path's own products may differ from these, as by taking up water. Against eight measured equilibria, ωB97M-V's net reactions are 28 kJ/mol (109%) too favourable for the four in which HF replaces a borate's OH, and 6 (47%) off on average for the rest.", "smiles": "CC(=O)OO + O[Si](O)(F)[GeH3] >> CC(=O)O + O[Si](O)(F)[O][GeH3]", "free_energy_at_25_C_kJ_per_mol": {"ωB97M-V": -474.7, "PBE0-D3(BJ)": -452.1, "r²SCAN-D4": -456.6, "LC-ωPBE-D3(BJ)": -469.0, "CCSD(T)": -480.7, "ωB97M-V in C-PCM": -470.9}, "energy_without_thermal_terms_by_ωB97M-V_kJ_per_mol": -481.3}, "starts_in_the_search": 7814, "series": ["Si–GeH₃, with OH or F on the centre, in which what changes is the number of F groups on the centre", "Si(OH)₂F–GeH₃ with each etchant"], "structures_ang": {"the separate cluster": ["O 0.537 -1.932 0.623", "Si 0.707 -0.336 0.307", "O 1.909 -0.325 -0.802", "F 1.263 0.384 1.657", "Ge -1.282 0.798 -0.342", "H -0.150 -2.229 1.241", "H 2.162 0.509 -1.227", "H -1.829 0.169 -1.636", "H -2.340 0.675 0.769", "H -0.977 2.286 -0.590"], "the reactants' complex": ["O -0.369 1.632 -0.445", "Si 0.791 1.969 0.668", "O 0.496 1.302 2.124", "F 0.613 3.580 0.847", "Ge 3.016 1.532 -0.053", "O 0.994 -1.024 0.281", "O 1.124 -1.956 -0.795", "C 0.478 -1.573 -1.915", "C 0.719 -2.545 -3.028", "O -0.195 -0.563 -1.993", "O -3.016 1.754 0.430", "O -2.015 0.433 2.561", "O -1.051 -1.937 1.612", "H -0.295 0.770 -0.927", "H -0.428 1.017 2.361", "H 3.793 2.847 -0.267", "H 3.769 0.684 0.988", "H 2.985 0.766 -1.388", "H 0.198 -1.396 0.796", "H 1.358 -2.048 -3.775", "H -0.244 -2.781 -3.502", "H 1.210 -3.460 -2.677", "H -2.132 1.750 -0.002", "H -3.589 1.238 -0.158", "H -2.528 0.906 1.854", "H -2.485 0.578 3.396", "H -1.707 -2.336 1.019", "H -1.493 -1.136 1.989"], "saddle 1": ["O -0.217 2.093 -1.835", "Si -0.014 0.478 -2.212", "O -1.345 -0.332 -2.743", "F 0.665 0.681 -3.720", "Ge 1.786 -0.663 -1.141", "O -1.035 0.369 -0.172", "O -0.925 -0.891 0.509", "C -1.891 -1.764 0.196", "C -1.779 -3.014 1.015", "O -2.735 -1.551 -0.658", "O 1.307 0.183 3.097", "O 1.288 3.350 0.114", "O -0.166 1.789 1.618", "H -0.194 2.688 -2.602", "H -1.968 -0.635 -2.050", "H 2.097 -0.071 0.246", "H 1.478 -2.163 -0.961", "H 3.068 -0.556 -1.997", "H -0.573 1.158 0.790", "H -2.698 -3.114 1.614", "H -0.905 -2.995 1.677", "H -1.723 -3.875 0.333", "H 1.769 -0.409 2.481", "H 0.774 -0.405 3.656", "H 2.220 3.088 0.058", "H 0.857 2.947 -0.676", "H 0.390 1.185 2.201", "H 0.467 2.431 1.160"], "intermediate 1": ["O 0.046 0.485 2.173", "Si -1.397 0.858 1.356", "O -1.507 2.442 0.832", "F -2.185 1.253 2.821", "Ge -3.087 -0.809 0.925", "O -0.694 0.241 -0.204", "O 0.581 0.881 -0.556", "C 0.837 0.897 -1.871", "C -0.226 0.475 -2.827", "O 1.966 1.266 -2.176", "O 0.489 -2.251 -0.295", "O 1.984 -0.982 1.371", "O 3.607 0.490 0.014", "H 0.034 0.673 3.123", "H -1.146 2.607 -0.050", "H -2.971 -1.607 -0.393", "H -3.104 -1.849 2.072", "H -4.488 -0.149 0.922", "H -0.139 -1.492 -0.330", "H 0.123 0.649 -3.852", "H -1.155 1.028 -2.630", "H -0.445 -0.593 -2.681", "H -0.011 -2.985 0.094", "H 1.484 -1.589 0.715", "H 1.250 -0.358 1.727", "H 2.641 -0.412 0.825", "H 3.137 0.827 -0.782", "H 4.377 0.005 -0.323"], "saddle 2": ["O 1.450 1.113 0.249", "Si 1.642 -0.530 0.555", "O 1.514 -1.468 -0.834", "F 3.343 -0.474 0.512", "Ge 1.866 -1.437 2.852", "O 0.036 -0.819 1.108", "O -1.112 -0.478 0.015", "C -2.042 0.335 0.459", "C -2.046 0.771 1.888", "O -2.887 0.705 -0.371", "O -1.654 0.703 -2.707", "O -0.296 -1.447 -2.891", "O 0.140 2.280 -1.854", "H 0.553 1.839 -1.068", "H 2.349 -1.585 -1.312", "H 2.745 -0.432 3.640", "H 2.669 -2.757 2.743", "H 0.628 -1.731 3.724", "H -0.233 3.110 -1.520", "H -2.940 1.373 2.085", "H -1.141 1.363 2.085", "H -2.013 -0.104 2.553", "H -1.150 -0.199 -2.797", "H -2.253 0.619 -1.900", "H 0.312 -1.471 -2.108", "H -0.837 -2.250 -2.824", "H -0.931 1.385 -2.403", "H 2.287 1.585 0.119"], "the products' complex": ["O 1.424 0.082 -1.929", "Si -0.169 0.407 -1.998", "O -1.066 -0.720 -1.229", "F -0.638 0.302 -3.538", "Ge 0.212 3.094 -0.276", "O -0.455 1.894 -1.483", "O 0.031 0.466 2.354", "C -1.271 0.482 2.171", "C -2.019 1.261 3.212", "O -1.830 -0.087 1.231", "O 1.607 -0.903 0.819", "O 0.367 -3.019 -0.550", "O 2.211 -2.394 -2.487", "H 1.748 -0.821 -2.217", "H -1.313 -0.516 -0.284", "H 1.524 2.505 0.254", "H -0.872 3.222 0.798", "H 0.410 4.380 -1.086", "H 1.773 -0.431 -0.020", "H -1.786 0.860 4.211", "H -3.098 1.216 3.027", "H -1.677 2.307 3.189", "H 1.220 -1.758 0.527", "H 0.550 -0.088 1.672", "H -0.312 -2.370 -0.838", "H -0.110 -3.826 -0.303", "H 1.958 -2.716 -3.366", "H 1.585 -2.827 -1.860"]}, "run_times": ["search by a learned potential (OrbMol-v2) plus a model of solvation (28 atoms): 658 s on 32 vCPUs (Intel Xeon).", "convergence of saddles, with the descents to their ends, by B3LYP-D4 in C-PCM water, in PySCF, 2 runs (28 atoms): 897 to 962 s each on 8 vCPUs (AMD EPYC).", "relaxation of the lowest candidates by B3LYP-D4 in C-PCM water, in PySCF, 3 runs (28 atoms): 518 to 687 s each on 8 vCPUs (AMD EPYC, Intel Xeon).", "vibrations by B3LYP-D4 in C-PCM water, in PySCF, 5 runs (28 atoms): 468 to 1,456 s each on 32 vCPUs (AMD EPYC, Intel Xeon).", "search by a learned potential (OrbMol-v2) plus a model of solvation, 3 runs (8 to 10 atoms): 22 to 279 s each on 4 vCPUs (AMD EPYC).", "relaxation of the lowest candidates by B3LYP-D4 in C-PCM water, in PySCF, 5 runs (8 to 18 atoms): 30 to 246 s each on 4 vCPUs (AMD EPYC, Intel Xeon).", "vibrations by B3LYP-D4 in C-PCM water, in PySCF, 4 runs (8 to 11 atoms): 50 to 260 s each on 4 vCPUs (AMD EPYC, Intel Xeon).", "search by a learned potential (OrbMol-v2) plus a model of solvation, 2 runs (11 to 18 atoms): 71 to 634 s each on 16 vCPUs (AMD EPYC, Intel Xeon).", "vibrations by B3LYP-D4 in C-PCM water, in PySCF (18 atoms): 214 s on 16 vCPUs (AMD EPYC).", "def2-TZVPD single points in PySCF, in four functionals in SMD water, and in ωB97M-V also in C-PCM and a vacuum, 5 runs (28 atoms): 701 to 837 s each on 8 vCPUs (AMD EPYC, Intel Xeon).", "def2-TZVPD single points in PySCF, in four functionals in SMD water, and in ωB97M-V also in C-PCM and a vacuum, 5 runs (8 to 18 atoms): 44 to 325 s each on 4 vCPUs (AMD EPYC)."]}